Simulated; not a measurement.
{"formula": "Ni2Mn3O8", "space_group": "C2/m", "property": "electric field gradients and quadrupole couplings", "method": {"name": "r²SCAN+U (U = 2.4 eV on Ni and 1.7 eV on Mn)", "program": "our DFT code", "known_error": "In our tests on 74 crystals, none a known magnet or with a U, 83 quadrupole couplings lay typically 10% from the measured ones, but small ones can be far off, and in four salts with nearly degenerate d orbitals Fe's Mössbauer splittings were mostly 1.6 to 3 times too large."}, "notes": ["The gradients are for atoms at rest. Vzz is the tensor's principal value of largest size. A coupling is the size of eQVzz/h, for the isotope's tabulated quadrupole moment Q (Stone, IAEA, INDC(NDS)-0833, 2021). A site's number counts its element's sites in the structure's order.", "The gradient at Ni is less sure than the known error says. In our repeats of gradients over 0.3 × 10²¹ V/m² that passed our other checks, our DFT code's and VASP's sizes differed by over a quarter at 17 of 48 sites of Ni and 12 of 44 of Ir, against 4% of all others.", "The gradients are those of the magnetic state, whose order, uneven filling of the orbitals or slight distortion can give a site a gradient or an asymmetry that the structure's symmetry forbids. Where it makes a site's atoms differ, the largest is given. An NQR line leaves out the hyperfine field of that order, which would split it.", "The remaining notes are on the crystal's structure and ground state.", "In our tests on oxides, the gap in r²SCAN with a U missed measured ones by 0.5 eV on average, and was about as often too wide as too narrow.", "r²SCAN+U can choose the wrong magnetic order, or give one to a crystal that really has none."], "structure": {"cell": {"a": 9.403, "b": 5.69, "c": 4.875, "beta": 96.67}, "sites": [["Ni", "4i", 0.29, 0, 0.9431], ["Mn", "2a", 0, 0, 0], ["Mn", "4h", 0, 0.2563, 0.5], ["O", "4i", 0.1034, 0, 0.3501], ["O", "4i", 0.3916, 0, 0.617], ["O", "8j", 0.117, 0.2289, 0.8498]], "relaxed_in": "r²SCAN+U (U = 2.4 eV on Ni and 1.7 eV on Mn)", "starting_structure": "a calculated one, made by putting other elements into a structure from the Materials Project or the Crystallography Open Database and relaxing it with the learned potential PET-OMat"}, "values": {"sites": {"Ni": {"Vzz_1e21_V_per_m2": 4.03, "asymmetry": 0.11, "isotope": "61Ni", "quadrupole_coupling_size_MHz": 15.8, "highest_NQR_line_MHz": 7.9}, "Mn1": {"Vzz_1e21_V_per_m2": -3.02, "asymmetry": 0.22, "Vzz_axis": "at 18° to its shortest bond (to O)", "isotope": "55Mn", "quadrupole_coupling_size_MHz": 24.1, "highest_NQR_line_MHz": 7.17}, "Mn2": {"Vzz_1e21_V_per_m2": -1.93, "asymmetry": 0.23, "Vzz_axis": "along b", "isotope": "55Mn", "quadrupole_coupling_size_MHz": 15.4, "highest_NQR_line_MHz": 4.57}, "O1": {"Vzz_1e21_V_per_m2": -3.19, "asymmetry": 0.03, "isotope": "17O", "quadrupole_coupling_size_MHz": 1.97, "highest_NQR_line_MHz": 0.592}, "O2": {"Vzz_1e21_V_per_m2": -9.3, "asymmetry": 0.02, "isotope": "17O", "quadrupole_coupling_size_MHz": 5.76, "highest_NQR_line_MHz": 1.73}, "O3": {"Vzz_1e21_V_per_m2": -5.73, "asymmetry": 0.19, "isotope": "17O", "quadrupole_coupling_size_MHz": 3.54, "highest_NQR_line_MHz": 1.06}}}, "ground_state": {"method": "r²SCAN+U", "program": "our DFT code", "energy_above_hull_meV_per_atom": 29, "magnetic_order": "ferrimagnetic"}, "notes_on_the_results": {"notes": ["By Löwdin's projections, Mn1's d orbitals hold 5.01 electrons, and dxy + dx²−y² − (dxz + dyz)/2 − dz² is 0.00, with z along the axis of Vzz; Mn2's d orbitals hold 4.98 electrons, and dxy + dx²−y² − (dxz + dyz)/2 − dz² is 0.00, with z along the axis of Vzz. These counts move charge from anions to cations, so they compare only between sites with like neighbours, and to about 0.03 electron. A positive imbalance makes Vzz more positive, but uneven p orbitals, which aren't counted, often outweigh it."]}, "run_times": {"this_property": ["Our DFT code, r²SCAN+U single point with electric field gradients (13 atoms, 288 k-points, spin-polarised): 25 s on 16 vCPUs (AMD EPYC).", "Our DFT code, r²SCAN+U single point (13 atoms, 288 k-points, spin-polarised): 30 s on 16 vCPUs (AMD EPYC).", "Together these used 15 vCPU-minutes."]}}